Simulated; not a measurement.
{"formula": "Sc3CoPd2", "space_group": "P4/mmm", "property": "plasma frequency and Fermi velocity", "method": {"name": "r²SCAN", "program": "The DFT code and BoltzTraP2 26.3.1", "known_error": "In our tests on 28 metals, its plasma frequencies missed the measured ones by 13% in the median and were mostly too high, most of all in the magnets Fe and FeSn, at 1.7 and 2.6 times the measured."}, "notes": ["BoltzTraP2 interpolated the bands from 675 irreducible k-points. The sums over the Fermi surface are at 300 K, without spin–orbit coupling. The plasma frequency is Drude's, unscreened. All electrons are taken to have one mean free path λ, which isn't calculated. Correlations that make electrons heavier are left out.", "These are the figures of the magnetic order that is given, and can change much with that order.", "The remaining notes are on the crystal's structure and ground state.", "r²SCAN puts the magnetic metals Cr, Fe and Co too low in energy beside many of their compounds, so one that has been made can seem unstable, most of all where that element is among its competing phases.", "r²SCAN can give a metal moments that are too large, or that the real one lacks, and can choose the wrong order."], "caution": "The crystal's structure or ground state is in some doubt; see the notes after the results.", "structure": {"cell": {"a": 3.233, "c": 9.834}, "sites": [["Sc", "1a", 0, 0, 0], ["Sc", "2g", 0, 0, 0.3446], ["Co", "1d", 0.5, 0.5, 0.5], ["Pd", "2h", 0.5, 0.5, 0.1675]], "relaxed_in": "r²SCAN", "starting_structure": "a calculated one from the Alexandria database"}, "values": {"plasma_frequency_eV": 4.48, "rms_fermi_velocity_1e5_m_per_s": 5.49, "resistivity_times_mean_free_path_1e-16_ohm_m2": 14.3, "lowest_plasma_frequency_eV": 2.11, "highest_plasma_frequency_eV": 5.28, "resistivity_times_mean_free_path_along_best_axis_1e-16_ohm_m2": 10.6, "resistivity_times_mean_free_path_along_worst_axis_1e-16_ohm_m2": 46.8}, "ground_state": {"method": "r²SCAN", "program": "dft", "energy_above_hull_meV_per_atom": 6, "magnetic_order": "antiferromagnetic"}, "notes_on_the_results": {"notes": ["The plasma frequency is 5.28 eV in the ab plane and 2.11 along c, with a root mean square of 4.48. On their own k-mesh, these sums have 0.44 states per eV and atom at the Fermi level.", "The resistivity times λ is 10.6 × 10⁻¹⁶ Ω m² in the ab plane and 46.8 along c, with a harmonic mean of 14.3.", "The remaining notes are on the crystal's structure and ground state.", "Against the structure on which the magnetic orders were first compared, the lowest one's relaxation strains the crystal by up to 2.3%."]}, "run_times": {"this_property": ["r²SCAN single point with band energies, 8 runs (12 atoms, 484 k-points, spin-polarised): from 21 s (bands at 56 k-points) to 50 s (bands at 320 k-points) on 16 vCPUs (AMD EPYC), summing to 5.2 min.", "BoltzTraP2, band interpolation and Boltzmann transport, 4 runs (12 atoms, 18 bands): from 11 s (126 irreducible k-points) to 16 s (675 irreducible k-points) on 4 vCPUs (AMD EPYC), summing to 51 s.", "Together these used 86 vCPU-minutes."]}}